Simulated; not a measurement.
{"formula": "C13H9NO5", "space_group": "P-1", "property": "spin–orbit splittings at the band edges", "method": {"name": "r²SCAN with spin–orbit coupling", "program": "dft", "known_error": "In our tests on 11 semiconductors with no atom heavier than tellurium, r²SCAN's split-off energies were typically 5% under the measured ones (in Carrier and Wei, arXiv:cond-mat/0403409), while its gaps are usually too narrow, and its spin splittings have had only one test against measurement (Sakano et al., arXiv:1205.3005)."}, "notes": ["The bands, and so the gap, were made self-consistent with spin–orbit coupling, with no atom moved.", "The crystal has an inversion, which with time reversal keeps every level twofold, so no band's spins are split.", "Coordinates of k are in the reciprocal axes of the conventional cell.", "The remaining notes are on the crystal's structure and ground state.", "In a crystal of molecules, the gap in r²SCAN+rVV10 was typically 35 to 45% narrower than by G₀W₀ in our tests."], "values": {"r²SCAN_gap_without_the_coupling_eV": 2.76, "r²SCAN_gap_with_the_coupling_eV": 2.76, "valence_top_at": "zone-boundary point k = (0, 0.5, 0)", "conduction_bottom_at": "zone-boundary point k = (0.5, 0, 0.5)", "valence_spin_splitting_meV": 0, "valence_spin_splitting_coefficient_α_eV_Å": 0, "conduction_spin_splitting_meV": 0, "conduction_spin_splitting_coefficient_α_eV_Å": 0}, "structure": {"cell": {"a": 7.291, "b": 7.618, "c": 10.062, "alpha": 77.92, "beta": 86.71, "gamma": 83.73}, "sites": [["C", "2i", 0.0962, 0.373, 0.2618], ["C", "2i", 0.1087, 0.2588, 0.3896], ["C", "2i", 0.1682, 0.5372, 0.246], ["C", "2i", 0.1742, 0.6827, 0.1247], ["C", "2i", 0.1901, 0.3088, 0.4967], ["C", "2i", 0.2473, 0.5884, 0.3531], ["C", "2i", 0.2354, 0.9724, 0.8473], ["C", "2i", 0.2601, 0.4756, 0.48], ["C", "2i", 0.2587, 0.0653, 0.9606], ["C", "2i", 0.2725, 0.9934, 0.0948], ["C", "2i", 0.3016, 0.772, 0.306], ["C", "2i", 0.2826, 0.2571, 0.9207], ["C", "2i", 0.3792, 0.7742, 0.7146], ["H", "2i", 0.0317, 0.3363, 0.1786], ["H", "2i", 0.0537, 0.1292, 0.4052], ["H", "2i", 0.1969, 0.2185, 0.5951], ["H", "2i", 0.2991, 0.0814, 0.162], ["H", "2i", 0.2701, 0.6846, 0.7308], ["H", "2i", 0.2987, 0.3234, 1.0069], ["H", "2i", 0.3203, 0.5139, 0.5643], ["H", "2i", 0.3604, 0.8763, 0.6218], ["H", "2i", 0.513, 0.6969, 0.7113], ["O", "2i", 0.1161, 0.6922, 0.0132], ["O", "2i", 0.1059, 0.0087, 0.7727], ["O", "2i", 0.2905, 0.3408, 0.8036], ["O", "2i", 0.3643, 0.8711, 0.3666], ["O", "2i", 0.3824, 0.8585, 0.8302], ["N", "2i", 0.2616, 0.8206, 0.1641]], "relaxed_in": "r²SCAN+rVV10", "starting_structure": "a measured one from the Crystallography Open Database"}, "ground_state": {"method": "r²SCAN+rVV10", "program": "dft", "energy_above_hull_meV_per_atom": 271, "magnetic_order": "none"}, "notes_on_the_results": {"notes": ["Without the coupling, the valence edge at the zone-boundary point k = (0, 0.5, 0) has three levels within 112 meV. With it, the second pair of levels there lies 90 meV lower than the first, and the third 112 meV lower. The closest fit to one threefold level has a split-off energy of under 1 meV. That doesn't count as a value, since unrelated levels can fit so small an energy by chance.", "Without the coupling, the conduction edge isn't a threefold level that lies clear of the other bands, so it gets no split-off energy.", "The remaining notes are on the crystal's structure and ground state.", "Its volume ends 7% smaller than in the measured structure from which it began. The calculation leaves out thermal and zero-point expansion."]}, "run_times": {"this_property": ["r²SCAN single point, 2 runs (56 atoms): 11 s (18 k-points) and 32 s (75 k-points) on 16 vCPUs (Intel Xeon).", "r²SCAN single point with band energies, 2 runs (56 atoms, 18 k-points): 21 s (bands at 45 k-points) and 39 s (bands at 82 k-points) on 16 vCPUs (Intel Xeon).", "r²SCAN+SOC single point with band energies (56 atoms, 18 k-points, with a search for the band edges over many further k-points): 43 s on 16 vCPUs (Intel Xeon).", "Together these used 39 vCPU-minutes."]}}